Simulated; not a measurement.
{"formula": "LuNi2B2C", "space_group": "I4/mmm", "property": "the elastic constants, and the bulk, shear and Young's moduli", "method": {"name": "small strains, starting from the crystal as relaxed in RPBE", "program": "our DFT code", "run_in": "RPBE", "as_run": ["Our DFT code strained the relaxed crystal, in RPBE."], "in_general": "The cell is strained slightly along each independent direction, its atoms are relaxed, and the elastic constants are read from the stresses, in the ground state's own method and magnetic order. The moduli are Hill's means for a dense polycrystal at 0 K. They say how a perfect crystal gives at first, and nothing of when it yields or breaks. Our DFT code, VASP or ABINIT gives the forces and stresses, and our own scripts fit the constants to them. Outside our DFT code they also relax the atoms, and they correct VASP's stress for its cutoff."}, "notes": ["Our DFT code strained the relaxed crystal, in RPBE."], "values": {"bulk_modulus_in_GPa": 178, "shear_modulus_in_GPa": 72, "Young's_modulus_in_GPa": 191}, "structure": {"cell": {"a": 3.498, "c": 10.639}, "sites": [["Lu", "2a", 0, 0, 0], ["Ni", "4d", 0, 0.5, 0.25], ["B", "4e", 0, 0, 0.3591], ["C", "2b", 0, 0, 0.5]], "relaxed_in": "RPBE", "starting_structure": "a calculated one from the Materials Project"}, "notes_on_the_results": {"notes": ["Elastic constants in GPa (atoms relaxed under strains of about 2%, x along a and y in the plane of a and b): C₁₁ = 263, C₁₂ = 146, C₁₃ = 122, C₃₃ = 296, C₄₄ = 53.8, C₆₆ = 131.", "A polycrystal, by Hill's mean: bulk modulus 178 GPa, shear modulus 72.1 GPa, Young's modulus 191 GPa, Poisson's ratio 0.32."]}, "run_times": {"this_calculation": ["Our DFT code, RPBE relaxation in a fixed cell for the elastic constants, 4 runs (6 atoms, 19×19×19 k-mesh, 4 steps): 33 s to 2.3 min each on 16 vCPUs, summing to 5.3 min."]}}